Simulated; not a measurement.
{"formula": "PrH2", "space_group": "Fm-3m", "property": "Bader charges", "method": {"name": "r²SCAN, with Bader's analysis of the density", "program": "our DFT code", "known_error": "In our tests on ten compounds of lanthanides with 4f in the core, our DFT code's charge on the lanthanide was 0.03 to 0.08 e higher than VASP's, and no other element's differed by more."}, "notes": ["A Bader charge is not an oxidation state: in a salt it's usually smaller, and in an alloy it also counts how the atoms share the space.", "Our own script averages the atoms' charges, and gives any maximum of the density on a bond between two like atoms of a non-metal or metalloid to those atoms.", "Electrons between the atoms, as in an electride, count as an atom's unless the density has a maximum there.", "The remaining notes are on the crystal's structure and ground state.", "Pr is calculated as trivalent, with its 4f electrons held in the core, so their moment and levels are left out. Its PAW file is pslibrary's, regenerated with an added f projector that was set by agreement with VASP."], "structure": {"cell": {"a": 5.559}, "sites": [["Pr", "4a", 0, 0, 0], ["H", "8c", 0.25, 0.25, 0.25]], "relaxed_in": "r²SCAN", "starting_structure": "a measured one, of the deuterated compound, from the Crystallography Open Database"}, "values": {"mean_charges_e": {"Pr": 1.61, "H": -0.8}, "mean_basin_volumes_Å3": {"Pr": 22.4, "H": 10.3}}, "ground_state": {"method": "r²SCAN", "program": "our DFT code", "energy_above_hull_meV_per_atom": 0, "magnetic_order_without_4f_moments": "none"}, "run_times": {"this_property": ["Our DFT code, r²SCAN single point with Bader charges (3 atoms, 17×17×17 k-mesh): 2 s on 4 vCPUs (AMD EPYC)."]}}